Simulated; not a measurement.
{"formula": "MgPdPtCu", "space_group": "F-43m", "property": "optical response and colour of a metal", "method": {"name": "r²SCAN", "program": "dft", "known_error": "In our tests on 21 metals, its reflectance near 633 nm missed the measured one by 4 percentage points in the median, but by 19 to 28 in copper, TiN and AuAl₂, and in an earlier test by 38 in VN."}, "notes": ["The spectrum is that of independent particles, without local fields or spin–orbit coupling. The free electrons' damping isn't calculated, but taken as 0.1 eV. The transitions between bands are smeared by 0.1 eV, and their lifetimes, which would smooth peaks and dips, are left out.", "A reflectance is a flat surface's at normal incidence, and the colour is that of its mirror reflection in daylight. They and ε are means over polarisations. The film is free-standing and has that mean ε, and the sunlight is AM1.5G. The sphere is far smaller than the wavelength, and a value for a range is a mean over photon energy.", "r²SCAN puts the filled d bands of Cu too high, so any transitions from them begin too low, in a true metal by some tenths of an eV.", "The lowest plasmon is taken as the first energy at which ε₁ rises through zero with an ε₂ under 2, or under 5 if that zero is sharp. The strongest peak of energy loss can lie far higher. Over 8 eV ε₁ often grazes zero, so the plasmon can be many eV wide, and another zero could have counted. Its energy hasn't been tested against measurement."], "values": {"unscreened_plasma_energy_of_free_electrons_eV": 5.79, "lowest_plasmon_eV": 15.79, "interband_onset_eV": null, "reflectance_percent": {"450 nm": 53, "550 nm": 59, "633 nm": 63, "650 nm": 64}, "permittivity_at_633_nm": {"ε1": -8.6, "ε2": 18}, "interband_ε2": {"0.5 eV": 21, "0.75 eV": 28, "1 eV": 33, "1.25 eV": 31, "1.5 eV": 26, "2 eV": 17, "3 eV": 11, "5 eV": 5.9}, "plasmonic_quality_−ε1/ε2_at_633_nm": 0.49, "colour_CIELAB": {"L*": 82, "a*": 0, "b*": 6, "C*": 6}, "sunlight_absorbed_by_an_opaque_piece_percent": 36, "daylight_through_a_10_nm_film_percent": 27, "absorption_of_a_small_sphere_in_water_um2_per_um3": {"400 to 700 nm": 20, "700 to 1350 nm": 4.7}, "mean_interband_ε2_from_800_to_2500_nm": 29}, "structure": {"cell": {"a": 6.108}, "sites": [["Mg", "4a", 0, 0, 0], ["Pd", "4c", 0.25, 0.25, 0.25], ["Pt", "4d", 0.75, 0.75, 0.75], ["Cu", "4b", 0.5, 0.5, 0.5]], "relaxed_in": "r²SCAN", "starting_structure": "a calculated one from the Alexandria database"}, "ground_state": {"method": "r²SCAN", "program": "dft", "energy_above_hull_meV_per_atom": 17, "magnetic_order": "none"}, "notes_on_the_results": {"notes": ["The mean ε₁ first rises through zero at 7.23 eV, but with an ε₂ of 2.2 that is too damped to count as a plasmon. With such a loss a zero counts only if its width is under a fifth of its energy, and this one's width is 2.33 eV. The lowest zero that is sharp, or has little loss, is the plasmon at 15.79 eV.", "Up to 8 eV, the mean ε₂ of the transitions between bands has a local peak of 33 at 1.0 eV. It is already over 1 at 0.3 eV, the lowest energy that is looked at, so no onset is given. A clear window, in which it stays under 1 just above the plasmon, is looked for only where the plasmon lies under 5 eV.", "The absorption of a small sphere of it in water has no strong, clear peak between 0.5 and 5 eV, but rises to 75 μm² per μm³ by 5 eV. The sphere's plasmon needs ε₁ near −3.5 and a small ε₂."]}, "run_times": {"this_property": ["r²SCAN single point with independent-particle optics (4 atoms, 1,024 k-points, 62 bands, k·p interpolation between the k-points): 31 s on 4 vCPUs (Intel Xeon)."]}}